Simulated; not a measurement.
{"formula": "FeNbN", "space_group": "P4/nmm", "property": "magnetocrystalline anisotropy and orbital moments", "method": {"name": "r²SCAN with spin–orbit coupling, in the projected form, by second variation, summed by tetrahedra", "program": "dft", "known_error": "On 20 ferromagnetic metals in our tests, given their measured structures and orders, it had the measured easy direction for 16 and the anisotropy constant within a factor of two for 10, but another order can reverse its sign. r²SCAN has no unique form for spins that can tilt. On 60 random magnets with small cells, in the DFT code but with smearing, older PAW data and coarser k-meshes, the spin–orbit part in its multicollinear form, which we trust less, differed from the projected form's by a median of 21%, and had the other sign for 6. In the projected form, second variation came within 10% of self-consistent runs for 56 of the 58 of those that had both."}, "notes": ["The anisotropy is for 0 K, and includes the dipolar energy. We haven't tested the orbital moments against measurements.", "The remaining notes are on the crystal's structure and ground state.", "r²SCAN can give a metal moments that are too large, or that the real one lacks, and can choose the wrong order.", "r²SCAN puts the magnetic metals Cr, Fe and Co too low in energy beside many of their compounds, so this crystal's energy above the hull may be too high."], "values": {"anisotropy_constant_MJ_per_m3": -1.23, "anisotropy_energy_meV_per_magnetic_atom": -0.26, "easy_plane_at_right_angles_to": "c", "direction_is_clear_of_the_k_point_error": true, "field_that_turns_it_out_of_the_plane_T": 4.0, "spin_magnetisation_T": 0.77, "orbital_moments_μB": {"spins along c": {"Fe": 0.047, "Nb": -0.005}, "spins along a": {"Fe": 0.049, "Nb": -0.013}}}, "structure": {"origin_choice": 2, "cell": {"a": 3.03, "c": 7.279}, "sites": [["Fe", "2c", 0.25, 0.25, 0.0849], ["Nb", "2c", 0.25, 0.25, 0.6794], ["N", "2c", 0.25, 0.25, 0.3659]], "relaxed_in": "r²SCAN", "starting_structure": "a calculated one from the Alexandria database"}, "ground_state": {"method": "r²SCAN", "program": "dft", "energy_above_hull_meV_per_atom": 70, "magnetic_order": "ferromagnetic"}, "notes_on_the_results": {"notes": ["Spin–orbit coupling is added to the collinear state by second variation. In r²SCAN the spin moments within atomic spheres are Fe 2.46, Nb −0.15 μB.", "The spins lie in the plane at right angles to c. Along c they cost 0.256 meV per magnetic atom more, so K = −1.23 MJ/m³, to within about 0.01 from the k-points and how they are summed.", "In meV per magnetic atom, the energy along a less that along c is made of −0.172 from spin–orbit coupling in second variation with smearing, −0.005 from removing the smearing and −0.079 from the dipolar fields between the atoms (without a sample's shape). Half the change in each element's spin–orbit energy is Fe −0.113, Nb −0.057, N −0.001. That splits what two elements cause together equally between them, and would add up to the first part if second order were exact.", "Orbital moments are means over a site's atoms, projected on orthogonalised (Löwdin) atomic orbitals, in second variation, and positive where parallel to the atom's spin.", "As a magnet it has no easy axis, and so no magnetic hardness.", "The dipolar part is summed over the spin density of the run without spin–orbit coupling. It leaves out each atom's field on itself, taking an atom to be all the points that lie nearest to it.", "In its projected form, r²SCAN sees the spin density only along the direction that is being tested, so a tilt of the spins away from that direction has no exchange field.", "The finest k-mesh has 4,608 points. The directions' energies are summed on it by tetrahedra, which have no smearing but converge more slowly with the k-mesh. The density, the spin and orbital moments and the elements' shares have a Gaussian smearing of 0.1 eV. The PAW data and the cutoff, of 561 eV, are the defaults of the DFT code."]}, "run_times": {"this_property": ["r²SCAN single point (6 atoms, 576 k-points, spin-polarised): 10 s on 4 vCPUs (Intel Xeon).", "NumPy and SciPy, dipolar sum over the spin density: 2 s on 4 vCPUs (Intel Xeon).", "r²SCAN single point with force-theorem magnetic anisotropy, continued from the converged state (6 atoms, 576 k-points, 4,608-point k-mesh for the non-self-consistent bands, spin-polarised): 70 s on 4 vCPUs (Intel Xeon).", "Together these used 5.5 vCPU-minutes."]}}